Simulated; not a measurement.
{"formula": "CeAuPb", "space_group": "P6_3/mmc", "property": "plasma frequency and Fermi velocity", "method": {"name": "r²SCAN", "program": "The DFT code and BoltzTraP2 26.3.1", "known_error": "In our tests on 28 metals, its plasma frequencies missed the measured ones by 13% in the median and were mostly too high, most of all in the magnets Fe and FeSn, at 1.7 and 2.6 times the measured."}, "notes": ["BoltzTraP2 interpolated the bands from 1989 irreducible k-points. The sums over the Fermi surface are at 300 K, without spin–orbit coupling. The plasma frequency is Drude's, unscreened. All electrons are taken to have one mean free path λ, which isn't calculated. Correlations that make electrons heavier are left out.", "These are the figures of the magnetic order that is given, and can change much with that order.", "Where Ce's 4f states lie at the Fermi level, their correlation can make the real velocity and plasma frequency far lower.", "The remaining notes are on the crystal's structure and ground state.", "A real form can lie above another if it is made at high pressure or temperature. DFT can also misrank two forms, as r²SCAN puts rutile above anatase, and hcp Co above bcc.", "r²SCAN leaves the 4f electron of trivalent Ce at the Fermi level, which can make an insulator a metal. A partly filled 4f shell has several states in r²SCAN, and a calculation can end in one that is up to 0.1 eV per atom above the lowest.", "r²SCAN can give a metal moments that are too large, or that the real one lacks, and can choose the wrong order."], "caution": "The crystal's structure or ground state is in some doubt; see the notes after the results.", "structure": {"cell": {"a": 4.843, "c": 7.887}, "sites": [["Ce", "2a", 0, 0, 0], ["Au", "2c", "1/3", "2/3", 0.25], ["Pb", "2d", "1/3", "2/3", 0.75]], "relaxed_in": "r²SCAN", "starting_structure": "a calculated one from the Materials Project"}, "values": {"plasma_frequency_eV": 1.71, "rms_fermi_velocity_1e5_m_per_s": 2.98, "resistivity_times_mean_free_path_1e-16_ohm_m2": 57.1, "lowest_plasma_frequency_eV": 1.27, "highest_plasma_frequency_eV": 1.89, "resistivity_times_mean_free_path_along_best_axis_1e-16_ohm_m2": 48.9, "resistivity_times_mean_free_path_along_worst_axis_1e-16_ohm_m2": 85.6}, "ground_state": {"method": "r²SCAN", "program": "dft", "energy_above_hull_meV_per_atom": 109, "magnetic_order": "antiferromagnetic", "kind_of_order_is_decided_in_this_method": false}, "notes_on_the_results": {"notes": ["The plasma frequency is 1.89 eV in the ab plane and 1.27 along c, with a root mean square of 1.71. On their own k-mesh, these sums have 0.34 states per eV and atom at the Fermi level.", "The resistivity times λ is 48.9 × 10⁻¹⁶ Ω m² in the ab plane and 85.6 along c, with a harmonic mean of 57.1.", "The remaining notes are on the crystal's structure and ground state.", "The crystal lies 109 meV per atom above another structure of this formula, one built by analogy with a form of GdAuPb, in space group F-43m.", "The magnetic order is undecided, since the states that were compared may fill their orbitals differently."]}, "run_times": {"this_property": ["r²SCAN single point with band energies, 14 runs (12 atoms, 350 k-points, spin-polarised): from 2.0 min (bands at 52 k-points) to 3.6 min (bands at 398 k-points) on 16 vCPUs (AMD EPYC), summing to 40 min.", "BoltzTraP2, band interpolation and Boltzmann transport, 5 runs (12 atoms): from 5 s (28 bands, 125 irreducible k-points) to 25 s (32 bands, 1,989 irreducible k-points) on 4 vCPUs, summing to 54 s.", "Together these used 11 vCPU-hours."]}}